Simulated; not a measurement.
{"material": "amorphous Al₂O₃", "defect": "Cd in place of Al", "method": "These results are calculated by density functional theory, in the hybrid HSE06 unless a key names another functional. The film is modelled by 6 periodic cells, with no surface, which were chosen from 8 for a low energy and a wide gap. First the learned potential PET-MAD-S 1.6 quenched them from the melt at about 60 K/ps, with springs to keep hot anions from pairing. r²SCAN then aged each by keeping whichever of over 100 local disturbances lowered it, and r²SCAN+rVV10 relaxed it to zero stress. Plain r²SCAN then relaxed its atoms once more. Each site is a random Al atom of a cell. The film only relaxes about the defect, and isn't melted or annealed with it, so an impurity that was there during growth may be bonded otherwise. Our plane-wave PAW DFT code relaxed each charge at fixed volume and spin, first in r²SCAN (500 eV) from distorted starts and from the neighbouring charges' structures, and then in HSE06 (450 eV) from the best of those, at the k-point (¼, ¼, ¼), with Γ too for the band edges. Spin–orbit coupling and zero-point motion are left out. Charged cells have Kumagai and Oba's correction, and vertical levels that of Gake et al., both in our own code, with the film's dielectric constants from perturbation theory in r²SCAN, at Γ in one to three of its cells.", "known_error": "In our tests, mostly on vacancies, H and main-group guests in oxides and nitrides, a site's thermodynamic level in HSE06 moved by 0.05 eV in VASP at the same structures (root mean square), by 0.2 in a cell four times as large, and by 0.2 with 60% more starts, which moved a mean of six sites by 0.1. Most hardly moved, and a few by 1 eV or more. Those starts moved HSE06's vertical levels by 0.4 eV, and formation energies in both HSE06 and r²SCAN by 0.2, apart from two sites in Si₃N₄. Where we compared them, HSE06's gaps of such cells lay from about 1.5 eV under measured ones (SiO₂ and AlN) to about 1 over (Nb₂O₅), so whether a level near an edge is in a real film's gap isn't settled.", "check_against_measurements": "In HSE06, eleven vertical levels in amorphous oxides were 0.9 eV from measured absorption, photoemission and detrapping energies (root mean square), which misses our bar of 0.6, though an absorption also has the attraction that these leave out. The error in a change was 1.2 eV, against 2.1 for predicting none. HSE06's thermodynamic levels in two silicate glasses failed against redox potentials in melts: under 80% of pairs were in order, and changes were worse than predicting none. A melt compensates each charge and these cells don't, and the errors follow the defect's charge, by about 1 eV for each unit.", "definitions": "A level is the Fermi level at which two relaxed charges are equal in energy, whatever barrier lies between them. A vertical level keeps the atoms of its first charge, and has no attraction between electron and hole. Each method's edges are its own highest filled and lowest empty levels of the same cell with nothing added. They can be tail states, and they and the film's own traps can lie on the miscoordinated atoms that a fast quench leaves. U is the level at which a charge gains an electron less that at which it loses one. It is given only at sites where every carrier is on or beside the defect, and the spin on the Cd changes in both steps with no bond between anions made or broken, so its mean needn't be the difference of the mean levels. A carrier counts as spread if under about half of it lies in a sphere of 15 atoms' volume. So small a cell can't hold a shallow, hydrogen-like state. A state with no unpaired electron is spin-restricted. Each method has its own state of each charge, which is the lowest that it found, except that one with a spread carrier has to be 0.7 eV lower to count, and one with a carrier trapped elsewhere 0.5 eV. Charges that weren't tried can be lower, as the film itself can trap further carriers. A bond is any contact within 0.45 Å of the covalent radii's sum that no third atom bridges at over 80°. Formation energies have the Fermi level at the method's own valence edge, and exchange atoms with hcp Cd and fcc Al. They leave out what the glass itself gained, where undoing the defect shows a gain. If the Cd held all the change, its formal valence would be the charge plus 3. An atom's spin or share is that in its Voronoi cell.", "charges_tried": ["0", "−1"], "site": "1 of 6", "place_angstrom": [3.53, 3.02, 10.41], "bonds_of_the_Al_that_was_there_in_r2scan": "O at 1.81, O at 1.82, O at 1.83, O at 1.88, O at 1.89 Å", "the_host_cells_atoms_by_number_of_bonds_in_r2scan": {"Al": {"4": 16, "5": 25, "6": 3}, "O": {"3": 57, "4": 9}}, "structure_before_relaxing_made_from_the_r2scan_host": {"lattice_angstrom": [[10.449, 0.259, -0.019], [0.262, 10.756, 0.165], [-0.018, 0.166, 10.526]], "positions_angstrom": {"Al1": [6.58, 10.98, 6.12], "Al2": [1.52, 3.31, 2.31], "Al3": [10.37, 10.93, 10.51], "Al4": [8.77, 9.14, 6.63], "Al5": [0.96, 8.06, 4.69], "Al6": [7.98, 6.15, 5.68], "Al7": [7.41, 5.79, 0.95], "Al8": [1.61, 1.05, 4.25], "Al9": [8.69, 9.91, 3.99], "Al10": [6.87, 8.11, 9.58], "Al11": [3.22, 6.97, 6.41], "Al12": [0.59, 3.12, 9.96], "Al13": [7.49, 10.69, 8.89], "Al14": [1.97, 8.17, 0.34], "Al15": [7.81, 3.78, 6.49], "Al16": [9.69, 1.61, 2.25], "Al17": [3.84, 7.44, 8.91], "Al18": [6.01, 8.2, 6.85], "Al19": [8.77, 5.45, 8.91], "Al20": [4.64, 2.1, 4.0], "Al21": [2.36, 0.94, 8.54], "Al22": [9.95, 7.95, 9.27], "Al23": [9.3, 7.01, 3.03], "Al24": [0.28, 5.63, 0.72], "Al25": [6.92, 1.86, 1.5], "Al26": [8.29, 2.46, 8.82], "Al27": [2.07, 0.73, 1.0], "Al28": [0.48, 2.52, 6.94], "Al29": [1.43, 8.69, 7.69], "Al30": [2.34, 6.33, 3.1], "Al31": [4.79, 7.46, 1.51], "Al32": [3.37, 9.71, 3.6], "Al33": [5.03, 2.28, 7.23], "Al34": [3.55, 10.23, 6.75], "Al35": [7.92, 4.07, 3.42], "Al36": [2.69, 4.0, 5.0], "Al37": [4.94, 5.2, 5.42], "Al38": [5.03, 4.35, 2.28], "Al39": [3.0, 4.25, 7.91], "Al40": [9.11, 1.53, 5.36], "Al41": [6.05, 3.78, 9.64], "Al42": [5.94, 10.16, 3.1], "Al43": [8.3, 9.64, 1.15], "O44": [1.94, 4.58, 3.37], "O45": [7.37, 9.26, 7.85], "O46": [2.87, 2.28, 4.47], "O47": [5.61, 1.81, 5.51], "O48": [8.24, 3.07, 4.85], "O49": [7.26, 5.09, 9.97], "O50": [0.45, 1.38, 5.6], "O51": [5.01, 6.96, 5.99], "O52": [10.07, 8.86, 7.75], "O53": [2.48, 8.13, 3.67], "O54": [6.75, 4.95, 2.36], "O55": [8.8, 0.74, 9.12], "O56": [8.7, 5.3, 7.07], "O57": [3.09, 5.77, 5.11], "O58": [8.58, 5.74, 4.06], "O59": [0.42, 1.44, 0.49], "O60": [3.13, 1.2, 10.1], "O61": [4.38, 0.35, 3.52], "O62": [6.9, 3.4, 7.97], "O63": [2.2, 10.81, 2.81], "O64": [1.96, 10.34, 7.85], "O65": [0.55, 2.14, 3.14], "O66": [9.4, 3.76, 9.33], "O67": [7.03, 10.84, 1.94], "O68": [7.63, 7.79, 6.01], "O69": [8.44, 10.92, 6.26], "O70": [6.68, 4.94, 5.61], "O71": [0.93, 1.95, 8.52], "O72": [2.21, 3.86, 9.5], "O73": [0.57, 3.97, 1.0], "O74": [9.1, 6.2, 1.45], "O75": [1.55, 7.63, 6.25], "O76": [3.39, 8.48, 7.52], "O77": [3.28, 6.01, 8.01], "O78": [5.64, 2.51, 2.51], "O79": [9.16, 0.23, 1.28], "O80": [1.66, 3.81, 6.61], "O81": [7.11, 9.7, 10.31], "O82": [8.29, 7.22, 9.16], "O83": [4.59, 4.06, 4.02], "O84": [6.38, 7.2, 0.72], "O85": [4.09, 6.06, 2.31], "O86": [1.51, 6.75, 1.33], "O87": [4.86, 3.98, 0.5], "O88": [5.26, 9.76, 6.36], "O89": [4.51, 3.19, 8.81], "O90": [9.11, 2.58, 7.05], "O91": [0.46, 6.75, 3.66], "O92": [5.56, 7.6, 8.55], "O93": [9.7, 9.16, 10.57], "O94": [8.35, 2.8, 2.16], "O95": [4.81, 8.87, 2.59], "O96": [3.57, 1.15, 7.28], "O97": [8.56, 8.64, 2.68], "O98": [4.19, 3.9, 6.51], "O99": [6.98, 2.36, 10.28], "O100": [3.71, 7.99, 10.61], "O101": [1.62, 10.07, 10.91], "O102": [6.21, 0.95, 7.76], "O103": [2.65, 10.26, 5.2], "O104": [9.19, 0.72, 3.74], "O105": [2.79, 2.45, 1.48], "O106": [7.01, 10.05, 4.48], "O107": [9.82, 9.03, 5.05], "O108": [10.35, 6.18, 9.54], "O109": [1.44, 7.9, 9.27], "Cd110": [3.53, 3.02, 10.41]}}, "gap_in_hse06_ev": 5.67, "gap_in_r2scan_ev": 4.57, "levels": [{"charges": "0/−1", "above_valence_edge_in_hse06_ev": 1.35, "below_conduction_edge_in_hse06_ev": 4.32, "above_valence_edge_in_r2scan_ev": 0.88, "notes_on_hse06": ["Here the spin changes on the atoms beside the Cd, and hardly on the Cd itself."]}], "vertical_levels": [{"from_charge": "0", "to_charge": "−1", "above_valence_edge_in_hse06_ev": 2.3, "below_conduction_edge_in_hse06_ev": 3.37}, {"from_charge": "−1", "to_charge": "0", "above_valence_edge_in_hse06_ev": 0.5, "below_conduction_edge_in_hse06_ev": 5.17}], "states_in_hse06": [{"charge": "0", "unpaired_electrons": 1, "carriers": "on or beside the defect", "lowest_of_the_charges_tried_at_fermi_levels": "below 1.35 eV", "formation_energy_in_r2scan_ev": 7.4, "bonds_of_the_added_Cd": "O at 2.04, O at 2.09, O at 2.12, O at 2.14, O at 2.24 Å", "atoms_with_most_spin": [{"atom": "O89", "spin": 0.21, "from_the_added_atom_angstrom": 2.1, "bonds": "Al at 1.85, Al at 1.91, Cd at 2.09, Al at 2.09 Å"}, {"atom": "O105", "spin": 0.21, "from_the_added_atom_angstrom": 2.0, "bonds": "Al at 1.75, Al at 1.88, Cd at 2.04 Å"}, {"atom": "O87", "spin": 0.2, "from_the_added_atom_angstrom": 2.1, "bonds": "Al at 1.84, Al at 1.86, Cd at 2.12 Å"}, {"atom": "O60", "spin": 0.15, "from_the_added_atom_angstrom": 2.1, "bonds": "Al at 1.75, Al at 1.81, Cd at 2.14 Å"}], "unpaired_electrons_tried_in_either_method": [1], "starts": {"HSE06": 3, "r²SCAN": 8}, "largest_force_ev_per_angstrom": 0.01, "relaxed_positions_of_atoms_that_moved_over_0.15_angstrom": {"Al27": [1.97, 0.6, 1.06], "Al41": [6.16, 3.88, 9.6], "O60": [3.05, 0.87, 10.16], "O63": [2.09, 10.72, 2.88], "O72": [2.13, 3.88, 9.37], "O78": [5.54, 2.54, 2.39], "O87": [5.08, 4.29, 0.47], "O89": [4.64, 3.32, 8.71], "O101": [1.51, 9.97, 11.0], "O105": [2.73, 2.2, 1.7], "Cd110": [3.75, 2.86, 10.54]}}, {"charge": "−1", "unpaired_electrons": 0, "lowest_of_the_charges_tried_at_fermi_levels": "above 1.35 eV", "formation_energy_in_r2scan_ev": 8.28, "correction_included_in_hse06_ev": 0.05, "bonds_of_the_added_Cd": "O at 2.08, O at 2.19, O at 2.19, O at 2.25, O at 2.26 Å", "unpaired_electrons_tried_in_either_method": [0], "starts": {"HSE06": 1, "r²SCAN": 6}, "largest_force_ev_per_angstrom": 0.026, "relaxed_positions_of_atoms_that_moved_over_0.15_angstrom": {"Al27": [1.99, 0.6, 1.07], "Al41": [6.14, 3.9, 9.58], "O49": [7.43, 5.12, 9.96], "O60": [3.07, 0.81, 10.19], "O62": [7.06, 3.48, 8.0], "O63": [2.05, 10.7, 2.9], "O78": [5.53, 2.54, 2.36], "O87": [5.17, 4.38, 0.46], "O89": [4.65, 3.35, 8.65], "O101": [1.47, 9.95, 11.05], "O105": [2.67, 2.17, 1.74], "Cd110": [3.76, 2.9, 10.6]}}]}